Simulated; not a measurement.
{"formula": "CoNi", "space_group": "C2", "property": "magnetocrystalline anisotropy and orbital moments", "method": {"name": "r²SCAN with spin–orbit coupling, in the projected form, by second variation, summed by tetrahedra, without the spins' canting", "program": "dft", "known_error": "On 20 ferromagnetic metals in our tests, given their measured structures and orders, it had the measured easy direction for 16 and the anisotropy constant within a factor of two for 10, but another order can reverse its sign. r²SCAN has no unique form for spins that can tilt. On 60 random magnets with small cells, in the DFT code but with smearing, older PAW data and coarser k-meshes, the spin–orbit part in its multicollinear form, which we trust less, differed from the projected form's by a median of 21%, and had the other sign for 6."}, "notes": ["The anisotropy field is 2K/M, the magnetic hardness is √(K/μ₀M²), and the bound on the energy product is for a coercivity as large as that field.", "The anisotropy is for 0 K, and includes the dipolar energy. We haven't tested the orbital moments against measurements.", "An element's sites are numbered as they come in the structure.", "The remaining notes are on the crystal's structure and ground state.", "r²SCAN puts the magnetic metals Cr, Fe and Co too low in energy beside many of their compounds, so one that has been made can seem unstable, most of all where that element is among its competing phases.", "r²SCAN can give a metal moments that are too large, or that the real one lacks, and can choose the wrong order."], "values": {"anisotropy_constant_MJ_per_m3": 0.24, "anisotropy_energy_meV_per_magnetic_atom": 0.016, "easy_axis": "[−0.28 0 1]", "hard_axis": "[0.81 0 1]", "direction_is_clear_of_the_k_point_error": true, "anisotropy_field_T": 0.42, "magnetic_hardness_parameter": 0.38, "bound_on_the_energy_product_kJ_per_m3": 335, "spin_magnetisation_T": 1.42, "orbital_moments_μB": {"spins along [−0.28 0 1]": {"Co1": 0.074, "Co2": 0.078, "Ni1": 0.049, "Ni2": 0.044}, "spins along b": {"Co1": 0.075, "Co2": 0.077, "Ni1": 0.05, "Ni2": 0.045}}}, "measured": ["Measured on Co0.5Ni0.5 (alloy, Fm-3m): magnetic anisotropy constant -0.0108 MJ/m³ (293 K, K1; composition in %).", "Measured on Co0.5Ni0.5 (alloy, fcc, Fm-3m): saturation moment per atom 1.173 μB (298 K).", "Measured on NiCo (Fm-3m): saturation moment per atom 1.2 μB (extrapolated to 0 K and infinite field, magnetic induction).", "Measured on Co0.5Ni0.5 (alloy, Fm-3m): saturation moment per atom 1.14 μB."], "structure": {"cell": {"a": 7.398, "b": 4.285, "c": 4.716, "beta": 121.81}, "sites": [["Co", "2a", 0, 0, 0], ["Co", "4c", 0.1662, 0.6688, 0.4975], ["Ni", "2b", 0, 0.1699, 0.5], ["Ni", "4c", 0.1677, 0.5002, 0.0026]], "relaxed_in": "r²SCAN", "starting_structure": "a calculated one from the Alexandria database"}, "ground_state": {"method": "r²SCAN", "program": "dft", "energy_above_hull_meV_per_atom": 34, "magnetic_order": "ferromagnetic"}, "notes_on_the_results": {"notes": ["Spin–orbit coupling is added to the collinear state by second variation. In r²SCAN the spin moments within atomic spheres are Co1 2.01, Co2 1.97, Ni1 0.83, Ni2 0.79 μB. The magnetic atoms are taken to be those of Co1, Co2, Ni1 and Ni2.", "The easiest direction is [−0.28 0 1]. Spins along b cost 0.0157 meV per magnetic atom more, and along [0.81 0 1], the hardest, 0.0343. The barrier between the first two is K = 0.238 MJ/m³, to within about 0.032 from the k-points and how they are summed.", "In meV per magnetic atom, the energy along b less that along [−0.28 0 1] is made of +0.0198 from spin–orbit coupling in second variation with smearing, −0.0026 from removing the smearing and −0.0014 from the dipolar fields between the atoms (without a sample's shape). Half the change in each element's spin–orbit energy is Co +0.0159, Ni +0.0039. That splits what two elements cause together equally between them, and would add up to the first part if second order were exact.", "Orbital moments are means over a site's atoms, projected on orthogonalised (Löwdin) atomic orbitals, in second variation, and positive where parallel to the atom's spin.", "The dipolar part is summed over the spin density of the run without spin–orbit coupling. It leaves out each atom's field on itself, taking an atom to be all the points that lie nearest to it.", "In its projected form, r²SCAN sees the spin density only along the direction that is being tested, so a tilt of the spins away from that direction has no exchange field. Symmetry lets the spins cant when they lie along some of these directions. The projected form leaves out the energy of that canting, which can exceed the whole anisotropy, and reverse its sign.", "The finest k-mesh has 16,200 points. The directions' energies are summed on it by tetrahedra, which have no smearing but converge more slowly with the k-mesh. The density, the spin and orbital moments and the elements' shares have a Gaussian smearing of 0.1 eV. The PAW data and the cutoff, of 561 eV, are the defaults of the DFT code.", "The remaining notes are on the crystal's structure and ground state.", "The crystal lies 34 meV per atom above another structure of this formula, one from our own calculations in space group Pmma."]}, "run_times": {"this_property": ["r²SCAN single point (6 atoms, 600 k-points, spin-polarised): 29 s on 8 vCPUs (Intel Xeon).", "NumPy and SciPy, dipolar sum over the spin density: 2 s on 8 vCPUs (Intel Xeon).", "r²SCAN single point with force-theorem magnetic anisotropy, continued from the converged state, 2 runs (6 atoms, 600 k-points, spin-polarised): 4.0 min (4,800-point k-mesh for the non-self-consistent bands) and 13 min (16,200-point k-mesh for the non-self-consistent bands) on 8 vCPUs (Intel Xeon).", "Together these used 2.3 vCPU-hours."]}}